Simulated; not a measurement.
{"formula": "SrRuVO6", "space_group": "P3", "property": "lattice thermal conductivity", "of": {"temperature_K": 600}, "method": {"name": "the phonons' Boltzmann equation with three-phonon, four-phonon and isotope scattering but none by spins, and wave-like tunnelling between branches, on forces from r²SCAN", "program": "The DFT code, phono3py 4.13 and FourPhonon 1.3, with our own scripts for the force constants", "known_error": "In our test of r²SCAN near 300 K on 7 crystals with such strongly damped phonons, it was typically a factor of 1.4 from the measured value, and mostly too low. None of those was a metal or a magnet, or held hydrogen."}, "notes": ["The crystal is taken as perfectly ordered, and any mixing of its elements on one kind of site, as in a solid solution, would usually lower the conductivity, and greatly if their masses differ widely.", "The conductivity is a mean over directions, for the perfect lattice as it is at 0 K, whether or not that survives to this temperature.", "The force constants were fitted to the forces in 40 randomly displaced supercells, with Born charges found by perturbation theory with PBEsol+U, on the crystal as relaxed in that, with a U of 3.5 eV on Ru and 2.4 eV on V.", "The strongest bonds set the cubic forces' share, which says little of a loosely held atom.", "The carriers' medians are weighted by the heat that each mode carries, and that of the free path needn't be the product of the other two. These medians follow whichever modes still carry the heat, so more scattering can raise them.", "Branches are counted from the lowest at each wavevector.", "The phonons' mesh has 1,089 wavevectors, and a listed mode's share of the heat is that of all its equivalent wavevectors together. The modes nearest Γ also stand for the longer waves that the mesh misses, so their shares, and those of the lowest frequencies, depend on the mesh.", "Tunnelling between branches is in the conductivity, and is left out of the shares of the heat and of the medians.", "An element's sites are numbered in the order in which the structure lists them.", "The heat capacity and the diffusivity too are the vibrations' alone.", "Wavevectors q are in the reciprocal axes of the conventional cell.", "The remaining notes are on the crystal's structure and ground state.", "A non-collinear magnetic order, of which none was calculated, may be lower.", "r²SCAN can choose the wrong magnetic order, or give one to a crystal that really has none."], "caution": "Some of these results are doubtful; see the notes after them.", "structure": {"cell": {"a": 5.094, "c": 5.345}, "sites": [["Sr", "1a", 0, 0, 0], ["Ru", "1b", "1/3", "2/3", 0.4649], ["V", "1c", "2/3", "1/3", 0.528], ["O", "3d", 0.3787, 0.3682, 0.6847], ["O", "3d", 0.3909, 0.0095, 0.2877]], "relaxed_in": "r²SCAN", "starting_structure": "a calculated one from the Alexandria database"}, "values": {"conductivity_W_per_m_K": 2.4, "conductivity_by_axis_W_per_m_K": {"a": 2.8, "b": 2.8, "c": 1.6}, "isotopically_pure_conductivity_W_per_m_K": 2.4, "conductivity_in_100_nm_grains_W_per_m_K": 2.1, "conductivity_by_axis_within_one_100_nm_grain_W_per_m_K": {"a": 2.5, "b": 2.5, "c": 1.4}, "frequency_below_which_heat_is_carried_in_100_nm_grains_cm-1": {"50%": 68, "90%": 195}, "percent_of_heat_by_the_lowest_three_branches_in_100_nm_grains": 76, "lattice_thermal_diffusivity_mm2_per_s": 0.85, "isochoric_heat_capacity_MJ_per_m3_K": 2.86, "heat_carriers": {"median_free_path_nm": 9.3, "median_speed_km_per_s": 2.9, "median_lifetime_ps": 3.2, "percent_of_heat_capacity_that_carries_half_the_heat": 1.0}, "frequency_below_which_heat_is_carried_cm-1": {"50%": 61, "90%": 176}, "percent_of_heat_by_frequency_cm-1": {"0 to 50": 35, "50 to 100": 44, "100 to 150": 8, "150 to 200": 5, "200 to 250": 2, "250 to 300": 2, "over 300": 5}, "percent_of_heat_by_branch": {"1": 26, "2": 28, "3": 25, "4": 3, "5": 2, "6": 5, "7 to 27": 10}, "modes_that_carry_the_most_heat": [{"branch": 3, "at": "q = (1/11, 0, 0)", "equivalent_wavevectors": 6, "frequency_cm-1": 46, "speed_km_per_s": 6.5, "lifetime_ps": 10, "percent_of_heat": 7.5}, {"branch": 1, "at": "q = (1/11, 0, 1/9)", "equivalent_wavevectors": 6, "frequency_cm-1": 29, "speed_km_per_s": 2.9, "lifetime_ps": 24, "percent_of_heat": 3.2}, {"branch": 3, "at": "q = (0, 0, 1/9)", "equivalent_wavevectors": 2, "frequency_cm-1": 33, "speed_km_per_s": 4.7, "lifetime_ps": 18, "percent_of_heat": 2.7}, {"branch": 2, "at": "q = (1/11, 0, 0)", "equivalent_wavevectors": 6, "frequency_cm-1": 26, "speed_km_per_s": 3.8, "lifetime_ps": 10, "percent_of_heat": 2.6}, {"branch": 3, "at": "q = (0, 1/11, 1/9)", "equivalent_wavevectors": 6, "frequency_cm-1": 57, "speed_km_per_s": 6.0, "lifetime_ps": 4.3, "percent_of_heat": 2.5}, {"branch": 3, "at": "q = (1/11, 0, 1/9)", "equivalent_wavevectors": 6, "frequency_cm-1": 55, "speed_km_per_s": 5.9, "lifetime_ps": 4.2, "percent_of_heat": 2.4}, {"branch": 2, "at": "q = (0, 1/11, 1/9)", "equivalent_wavevectors": 6, "frequency_cm-1": 29, "speed_km_per_s": 3.3, "lifetime_ps": 12, "percent_of_heat": 2.2}, {"branch": 1, "at": "q = (0, 1/11, 1/9)", "equivalent_wavevectors": 6, "frequency_cm-1": 27, "speed_km_per_s": 3.5, "lifetime_ps": 11, "percent_of_heat": 2.1}], "heat_capacity_weighted_anharmonic_linewidth_percent_of_frequency": 6.2, "cubic_forces_at_classical_thermal_displacements_percent_of_harmonic": 22, "four_phonon_percent_of_heat_carrying_phonons_scattering": 13, "tunnelling_percent_of_conductivity": 24}, "ground_state": {"method": "r²SCAN", "program": "dft", "energy_above_hull_meV_per_atom": 63, "magnetic_order": "antiferromagnetic"}, "notes_on_the_results": {"notes": ["The forces are those of the antiferromagnetic state that was calculated, at 0 K. Its spins then have less symmetry than the crystal, so the fit averages the force constants over their domains, and misses the harmonic forces by 1.3%. Heat that the spins carry is left out, and so is their scattering of phonons. That scattering would lower the lattice's part, above all where the spins are disordered. In our test at 300 K, MnF₂, MnO and MnTe, and NiO and Fe₂O₃ with a U, came out at 0.7 to 1.4 times their measured conductivities, but Cr₂O₃ at 3.4 times.", "The conductivity would be 12% higher without four-phonon scattering, and unchanged in the relaxation-time approximation.", "Our own correction for the longest sound waves, which phono3py's mesh samples poorly, gives 9% of the conductivity.", "The grains' walls are taken to scatter every phonon. The conductivity in grains includes 0.58 W/(m K) of tunnelling, which was calculated again with the walls' scattering added to the modes' widths. The values by axis within one grain include tunnelling.", "Tunnelling isn't calculated again for the mean values without four-phonon scattering and with one isotope of each element, but is held at 0.58 W/(m K).", "By the fitted force constants, the lowest optical mode at Γ is 121 cm⁻¹, moving the atoms mostly perpendicular to c, with 70% of its kinetic energy on Sr, 15% on O and 10% on Ru; and the lowest mode of the waves that double the cell, at L, is 49 cm⁻¹, moving the atoms mostly perpendicular to c, with 39% of its kinetic energy on Sr, 28% on O (15% on O2 and 13% on O1), 22% on Ru and 12% on V. A mode can be low because its atoms are heavy, so these shares needn't show which atom is held most loosely.", "At 600 K its phonons are strongly damped. Heat then also shifts their frequencies, which is left out, and can change the value by a third or more.", "A separate calculation of its harmonic spectrum, by frozen waves, found no imaginary mode at its own wavevectors.", "The remaining notes are on the crystal's structure and ground state.", "Without a U, the gap in r²SCAN of a compound with moments on an open d shell can be several times too narrow.", "The ground state leaves out spin–orbit coupling, which is strong on Ru, and can change or remove the moments, and with them the order and any gap."]}, "run_times": {"this_property": ["Drawing of randomly displaced supercells: 3 s on 4 vCPUs (Intel Xeon).", "r²SCAN single point, 44 runs (spin-polarised): from 20 s (108 atoms, 4 k-points) to 5.7 min (180 atoms, 6 k-points) on 16 vCPUs, summing to 82 min.", "PBEsol+U single point, 2 runs (36 atoms, spin-polarised): 30 s (18 k-points) and 50 s (100 k-points) on 16 vCPUs.", "PBEsol+U relaxation (36 atoms, 18 k-points, spin-polarised, 7 steps): 32 s on 16 vCPUs (Intel Xeon).", "PBEsol+U single point with band energies, 3 runs (36 atoms, 100 k-points, spin-polarised): from 43 s (bands at 21 k-points) to 2.1 min (bands at 42 k-points) on 16 vCPUs, summing to 5.0 min.", "PBEsol+U DFPT permittivity and Born charges with their ground state (36 atoms, 60 k-points, further k-points of its own for the field's response, spin-polarised): 5.2 min on 16 vCPUs (Intel Xeon).", "phono3py and FourPhonon, phonon Boltzmann transport with three-phonon scattering and randomly sampled four-phonon processes, after a fit of force constants to given forces (9 atoms, 1,089 three-phonon q-points): 4.8 min on 16 vCPUs (AMD EPYC).", "Together these used 26 vCPU-hours."]}}